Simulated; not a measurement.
{"series": "Ions by the loss of Cp from MoCp2Clₙ, in the gas", "what_changes": "the number of Cl ligands, n", "about": "These values are gathered from the members' own records, and the series may have further members that aren't given here. A pair of members is compared in the methods that have both. The methods disagree on it if two put it in opposite orders, each by more than any stated margin, and it's otherwise too close to tell if one is within that margin. Signs are counted likewise. A percentage is null where the mean size is within the margin. Agreement between methods doesn't show that they're right.", "quantities": [{"quantity": "the threshold at 0 K of dissociative attachment, with the electron on what is lost, in eV", "methods_and_checks": ["A threshold is the least energy that an electron has to bring for the parts at rest, with no barrier or resonance calculated, and a negative one means that the step gives out energy. Single points in PySCF, in a triple-zeta basis with diffuse functions (quadruple zeta for CCSD(T)), on ωB97X-D3(BJ) structures, with a shared spin–orbit shift and, unless the value is vertical, zero-point energy. A member may never have been made. Each ion has the lowest form that any start reached. Other isomers weren't searched for, and may lie lower. Thresholds of attachment aren't checked against measurements."], "members": [{"member": "e⁻ + MoCp2 → MoCp + Cp⁻", "ωB97M-V": 3.65, "PBE0-D3(BJ)": 3.58, "r²SCAN-D4": 3.45, "B2GP-PLYP-D3(BJ)": 3.86}, {"member": "e⁻ + MoCp2Cl → MoCpCl + Cp⁻", "ωB97M-V": 1.83, "PBE0-D3(BJ)": 1.76, "r²SCAN-D4": 1.73, "B2GP-PLYP-D3(BJ)": 2.01}, {"member": "e⁻ + MoCp2Cl2 → MoCpCl2 + Cp⁻", "ωB97M-V": 0.76, "PBE0-D3(BJ)": 0.72, "r²SCAN-D4": 0.65, "B2GP-PLYP-D3(BJ)": 1.3}], "agreement": {"margin": 0.05, "all methods": {"on_each_member's_sign": {"agree": 3, "disagree": 0}, "on_each_pair's_order": {"agree": 3, "disagree": 0}}, "PBE0-D3(BJ) against ωB97M-V": {"on_each_member's_sign": {"agree": 3, "disagree": 0}, "on_each_pair's_order": {"agree": 3, "disagree": 0}, "mean_difference": -0.06, "mean_absolute_difference_as_percent_of_the_mean_size": 2.9, "mean_absolute_difference_in_changes_between_members_as_percent_of_their_mean_size": 1.0}, "r²SCAN-D4 against ωB97M-V": {"on_each_member's_sign": {"agree": 3, "disagree": 0}, "on_each_pair's_order": {"agree": 3, "disagree": 0}, "mean_difference": -0.137, "mean_absolute_difference_as_percent_of_the_mean_size": 6.6, "mean_absolute_difference_in_changes_between_members_as_percent_of_their_mean_size": 3.5}, "B2GP-PLYP-D3(BJ) against ωB97M-V": {"on_each_member's_sign": {"agree": 3, "disagree": 0}, "on_each_pair's_order": {"agree": 3, "disagree": 0}, "mean_difference": 0.31, "mean_absolute_difference_as_percent_of_the_mean_size": 14.9, "mean_absolute_difference_in_changes_between_members_as_percent_of_their_mean_size": 12.5}}}, {"quantity": "the threshold at 0 K of dissociative ionisation, in eV", "methods_and_checks": ["A threshold is the least energy that an electron has to bring for the parts at rest, with no barrier or resonance calculated, and a negative one means that the step gives out energy. Single points in PySCF, in a triple-zeta basis with diffuse functions (quadruple zeta for CCSD(T)), on ωB97X-D3(BJ) structures, with a shared spin–orbit shift and, unless the value is vertical, zero-point energy. A member may never have been made. Each ion has the lowest form that any start reached. Other isomers weren't searched for, and may lie lower. The check that follows covers only the members that are marked as within it. On 16 measured thresholds of dissociative ionisation (of halomethanes, three hydrides and three carbonyls), ωB97M-V is off by a mean of 0.25 eV (2.1%), which passes the limit of 3% that was set beforehand, as do its trends."], "members": [{"member": "e⁻ + MoCp2 → MoCp⁺ + Cp + 2 e⁻", "ωB97M-V": 11.18, "PBE0-D3(BJ)": 11.1, "r²SCAN-D4": 11.06, "B2GP-PLYP-D3(BJ)": 11.33}, {"member": "e⁻ + MoCp2Cl → MoCpCl⁺ + Cp + 2 e⁻", "ωB97M-V": 10.25, "PBE0-D3(BJ)": 9.99, "r²SCAN-D4": 9.9, "B2GP-PLYP-D3(BJ)": 10.43}, {"member": "e⁻ + MoCp2Cl2 → MoCpCl2⁺ + Cp + 2 e⁻", "ωB97M-V": 9.89, "PBE0-D3(BJ)": 9.67, "r²SCAN-D4": 9.45, "B2GP-PLYP-D3(BJ)": 10.24}], "agreement": {"margin": 0.05, "all methods": {"on_each_member's_sign": {"agree": 3, "disagree": 0}, "on_each_pair's_order": {"agree": 3, "disagree": 0}}, "PBE0-D3(BJ) against ωB97M-V": {"on_each_member's_sign": {"agree": 3, "disagree": 0}, "on_each_pair's_order": {"agree": 3, "disagree": 0}, "mean_difference": -0.187, "mean_absolute_difference_as_percent_of_the_mean_size": 1.8, "mean_absolute_difference_in_changes_between_members_as_percent_of_their_mean_size": 14.0}, "r²SCAN-D4 against ωB97M-V": {"on_each_member's_sign": {"agree": 3, "disagree": 0}, "on_each_pair's_order": {"agree": 3, "disagree": 0}, "mean_difference": -0.303, "mean_absolute_difference_as_percent_of_the_mean_size": 2.9, "mean_absolute_difference_in_changes_between_members_as_percent_of_their_mean_size": 24.8}, "B2GP-PLYP-D3(BJ) against ωB97M-V": {"on_each_member's_sign": {"agree": 3, "disagree": 0}, "on_each_pair's_order": {"agree": 3, "disagree": 0}, "mean_difference": 0.227, "mean_absolute_difference_as_percent_of_the_mean_size": 2.2, "mean_absolute_difference_in_changes_between_members_as_percent_of_their_mean_size": 15.5}}}, {"quantity": "the threshold at 0 K of dissociative attachment, with the electron on what remains, in eV", "methods_and_checks": ["A threshold is the least energy that an electron has to bring for the parts at rest, with no barrier or resonance calculated, and a negative one means that the step gives out energy. Single points in PySCF, in a triple-zeta basis with diffuse functions (quadruple zeta for CCSD(T)), on ωB97X-D3(BJ) structures, with a shared spin–orbit shift and, unless the value is vertical, zero-point energy. A member may never have been made. Each ion has the lowest form that any start reached. Other isomers weren't searched for, and may lie lower. Thresholds of attachment aren't checked against measurements."], "members": [{"member": "e⁻ + MoCp2 → MoCp⁻ + Cp", "ωB97M-V": 4.49, "PBE0-D3(BJ)": 4.34, "r²SCAN-D4": 4.07, "B2GP-PLYP-D3(BJ)": 4.75}, {"member": "e⁻ + MoCp2Cl → MoCpCl⁻ + Cp", "ωB97M-V": 2.7, "PBE0-D3(BJ)": 2.75, "r²SCAN-D4": 2.68, "B2GP-PLYP-D3(BJ)": 2.85}, {"member": "e⁻ + MoCp2Cl2 → MoCpCl2⁻ + Cp", "ωB97M-V": 0.76, "PBE0-D3(BJ)": 0.83, "r²SCAN-D4": 0.72, "B2GP-PLYP-D3(BJ)": 1.37}], "agreement": {"margin": 0.05, "all methods": {"on_each_member's_sign": {"agree": 3, "disagree": 0}, "on_each_pair's_order": {"agree": 3, "disagree": 0}}, "PBE0-D3(BJ) against ωB97M-V": {"on_each_member's_sign": {"agree": 3, "disagree": 0}, "on_each_pair's_order": {"agree": 3, "disagree": 0}, "mean_difference": -0.01, "mean_absolute_difference_as_percent_of_the_mean_size": 3.4, "mean_absolute_difference_in_changes_between_members_as_percent_of_their_mean_size": 5.9}, "r²SCAN-D4 against ωB97M-V": {"on_each_member's_sign": {"agree": 3, "disagree": 0}, "on_each_pair's_order": {"agree": 3, "disagree": 0}, "mean_difference": -0.16, "mean_absolute_difference_as_percent_of_the_mean_size": 6.0, "mean_absolute_difference_in_changes_between_members_as_percent_of_their_mean_size": 10.7}, "B2GP-PLYP-D3(BJ) against ωB97M-V": {"on_each_member's_sign": {"agree": 3, "disagree": 0}, "on_each_pair's_order": {"agree": 3, "disagree": 0}, "mean_difference": 0.34, "mean_absolute_difference_as_percent_of_the_mean_size": 12.8, "mean_absolute_difference_in_changes_between_members_as_percent_of_their_mean_size": 12.3}}}]}